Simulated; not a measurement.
{"formula": "HgIn4Te2Se", "space_group": "P2/m", "property": "surface energy and work function", "of": {"face": "(1 0 -1)", "terminations": ["In, with TeSe at 0.09 Å beneath it as cut", "In, with HgTe at 0.12 Å beneath it as cut"]}, "method": {"name": "r²SCAN+rVV10 on a slab", "program": "dft", "known_error": "In our r²SCAN tests, work functions were 0.2 eV too low on average and up to 0.7 (37 faces of 16 crystals), and five elements' mean surface energies within 21% of measurement; compounds' are untested."}, "notes": ["The surface stress is rough: in our test on one face of a metal, it went from 0.8 to 1.9 N/m with the mesh and the thickness.", "The cut breaks 5.4 In–Te (3.11 to 3.13 Å), 2.7 Hg–In (2.93 Å) and 2.7 In–Se (2.90 Å) bonds per nm², for the two new faces together.", "The slab's two sides differ, so its energy and stress are their means, and any pair of numbers is in the order of the terminations.", "The slab is bare and stoichiometric. A learned potential (PET-OMat) chose its cut and starting positions, from which r²SCAN+rVV10 relaxed it, with its middle held. A reconstruction may have been missed, and no other thickness was tried.", "The values leave out spin–orbit coupling."], "caution": "Some of these results are doubtful; see the notes after them.", "structure": {"cell": {"a": 7.195, "b": 4.292, "c": 7.59, "beta": 109.32}, "sites": [["Hg", "1a", 0, 0, 0], ["In", "2m", 0.2293, 0, 0.745], ["In", "2n", 0.2278, 0.5, 0.2477], ["Te", "1e", 0.5, 0.5, 0], ["Te", "1g", 0.5, 0, 0.5], ["Se", "1f", 0, 0.5, 0.5]], "relaxed_in": "r²SCAN+rVV10", "starting_structure": "a calculated one from the Alexandria database", "slab": {"atoms": 24, "thickness_A": 18.1, "surface_cell": {"a": 4.29, "b": 8.56, "gamma": 90.0}}}, "values": {"mean_surface_energy_J_per_m2": 0.4, "work_function_eV": [4.55, 4.16], "mean_tensile_surface_stress_averaged_over_directions_N_per_m": 0.9, "outer_atoms_move_out_from_slab_middle_A": [{"In": -0.1}, {"In": 0.04}]}, "ground_state": {"method": "r²SCAN+rVV10", "program": "dft", "energy_above_hull_meV_per_atom": 48, "magnetic_order": "none"}, "notes_on_the_results": {"notes": ["The atoms of so soft a crystal can stay where the learned potential left them, with forces under the limit, so the outer atoms' moves are unsure.", "Another cut of this face gives 0.47 J/m², as the mean of its two sides."]}, "run_times": {"this_property": ["The learned potential PET-OMat, first guess at the structure, which DFT may not use (8 atoms): 12 s on 4 vCPUs (AMD EPYC).", "The learned potential PET-OMat, screening and relaxations of candidate slabs, 3 runs (at most 112 atoms): from 54 s (1 face) to 7.3 min (13 faces) on 16 vCPUs (AMD EPYC), summing to 9.2 min.", "r²SCAN+rVV10 relaxation in a fixed cell, 6 runs (cell with vacuum): from 63 s (24 atoms, 45 k-points, 6 steps) to 4.5 min (32 atoms, 30 k-points, 11 steps) on 16 vCPUs, summing to 14 min.", "r²SCAN+rVV10 relaxation in a fixed cell (16 atoms, 45 k-points, cell with vacuum, 6 steps): 4.3 min on 4 vCPUs (Intel Xeon Platinum 8124M).", "r²SCAN+rVV10 single point, 4 runs: from 40 s (8 atoms, 1,040 k-points) to 3.7 min (24 atoms, 91 k-points, cell with vacuum) on 4 vCPUs, summing to 6.8 min.", "r²SCAN+rVV10 single point, 8 runs: from 40 s (16 atoms, 560 k-points) to 3.0 min (48 atoms, 52 k-points, cell with vacuum) on 16 vCPUs, summing to 9.9 min.", "r²SCAN+rVV10 single point (32 atoms, 56 k-points, cell with vacuum): 5 s on one H100 GPU.", "Together these used 9.6 vCPU-hours and 5 s of an H100.", "These runs were for 7 cuts of its faces together."]}}